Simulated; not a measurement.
{"fragment": "H2O", "formula": "H2O", "covered_by": "(EtCp)*, 3 in the cell, or 1.9 a nm²", "abbreviations": {"EtCp": "ethylcyclopentadienyl, C7H9"}, "face": "Ir(111)", "about": "Part of a network of reactions for the thermal atomic layer deposition of Ir on itself. The slab was cut from the crystal at rev-vdW-DF2's lattice (a = 3.859 Å), and is 11.1 Å thick, with its lowest 67% of atoms held. In rev-vdW-DF2's tests of this slab with Cl, CO and an adatom, a finer k-mesh than the energies' moved an energy of adsorption by up to 0.02 eV (1.0%), a wider cell (where the site was the same) by 0.05 eV (2.3%), and more held layers by 0.06 eV (2.9%), where the percentages are of those energies' mean size.", "method": "Plane-wave PAW DFT in our DFT code. rev-vdW-DF2 made the structures and vibrations, from starts that learned potentials proposed, and r²SCAN+rVV10, optB88-vdW and RPBE are single points on those structures. optB88-vdW is close kin to rev-vdW-DF2, so their agreement shows little. RPBE has no dispersion, so it binds large fragments too weakly, to the slab and to each other. A star marks what is adsorbed. Energies are electronic, with no zero-point energy unless they say so. PET-MAD ran with D3 dispersion. The slab is Ir150, with its lowest 100 atoms held, in a cell of 1.61 nm² by 30 Å, with a dipole correction. Its k-mesh is 2×2 shifted for structures and 3×3 shifted for energies, which are extrapolated from a Gaussian smearing of 0.2 eV. Each energy had a search for lower electronic states. rev-vdW-DF2's also tested for a magnet, and the other methods have spin only where it found one. In a bond or a structure the slab's atoms are marked (s) and the layer's (l), and z is from the slab's highest atom under the layer alone. Atoms count as bonded within 1.22 times the sum of their covalent radii plus 0.1 Å, and hollows of different stacking aren't told apart. Wavenumbers are with the slab held still, so by the reduced mass the stretch of a bond to one of its atoms is too low, by up to about half where that atom is much the lighter. The layer is held still too, so the stretch of a heavy atom's bond to one of its light atoms can be several times too low. The layer's copies are spectators, and whatever the equation names is added to them. Every structure has that same count, which stay whole on the slab but are arranged anew, and its energy is taken against the layer alone, as its own search arranged it, which needn't be the lowest way. What is added can squeeze the spectators into the rest of a small cell, which can cost more than on a wide face at this coverage. Only a metal atom that is added, bare or in a complex, may bond to spectators, and not if one of its ligands is their like. Any other bond to one counts as another species, and so as another step. Whether such a layer would form, or last at a process's temperature, isn't tested here.", "the_layer_alone_in_rev-vdW-DF2": {"copies_by_their_bonds": {"C to 1 Ir (×5)": 3}}, "known_errors": ["Against 9 binding energies of H, O and small molecules on Ru, Rh and Ir, derived from measurements, the mean absolute error was 0.33 eV (29% of the mean size) in rev-vdW-DF2, 0.49 (43%) in r²SCAN+rVV10, 0.33 (29%) in optB88-vdW and 0.29 (25%) in RPBE. In rev-vdW-DF2, all of them were too strong. RPBE's error is mostly that of NH₃ and two alkanes, which it binds too weakly or not at all. In rev-vdW-DF2, 7 differences between them of over 0.2 eV (0.61 on average) were 25% off, and 100% had the right sign. So rev-vdW-DF2 missed our pass mark (0.2 eV and 25%, with differences under 50% off and 85% right in sign). Trends between faces are barely tested. No measured case had a halogen, a precursor or a large ligand, or was on Mo or a compound.", "That check is of clean faces. Among spectators only two values were checked, water's binding among O on Ru and CO's barrier to burning among O on Rh (with 0.44 of a layer, against the measured 0.5), and the mean absolute error was 0.18 eV (20% of the mean size) in rev-vdW-DF2, 0.33 (37%) in r²SCAN+rVV10, 0.18 (21%) in optB88-vdW and 0.27 (30%) in RPBE. These are too few for a pass.", "A lower arrangement may exist. A fragment that is no step's reactant has seldom had such a start.", "Of 161 random states and tops on covered faces, a search twice as long from another seed found one lower by over 0.1 eV for 29 (18%), by 1.12 eV at most, and only a higher one for 25. It found one for 1 of the 2 that had none.", "In 14 random cases with no spin in the narrower cells, VASP's r²SCAN+rVV10 gave the saddles' heights over their two ends within 0.008 eV of this program's on average (1.0% of their mean size), and 0.04 eV at worst."], "search": "The learned potential PET-MAD relaxed 69 starts, and then 32 changes to the lowest. Another learned potential relaxed the lowest again. DFT relaxed 4 of the proposed structures.", "reaction": "H2O(g) → H2O*", "its_energy_eV": {"covered": {"rev-vdW-DF2": -0.49, "r²SCAN+rVV10": -0.57, "optB88-vdW": -0.54, "RPBE": 0.01, "range": "0.58 eV, 144% of their mean size (0.08 eV without RPBE)", "signs": "too near zero to tell"}, "clean": {"rev-vdW-DF2": -0.53, "r²SCAN+rVV10": -0.7, "optB88-vdW": -0.52, "RPBE": -0.08}}, "rise_from_the_clean_face_eV": {"rev-vdW-DF2": 0.04, "r²SCAN+rVV10": 0.13, "optB88-vdW": -0.02, "RPBE": 0.09, "range": "0.15 eV, of values near zero (0.15 eV without RPBE)", "signs": "too near zero to tell"}, "in_rev-vdW-DF2": {"bonded": "no bond to the slab", "bonded_on_the_clean_face": "O to 1 Ir", "bonds_to_the_slab_Å": "none, and the nearest contact is 2.59 Å", "own_bonds_Å": {"O1–H2": 0.99, "O1–H3": 0.97}, "bader_charge_e": -0.06, "bader_charges_e": {"O1": -1.12, "H2": 0.53, "H3": 0.53}, "work_function_eV": {"the_layer_alone": 3.85, "with_it": 3.96}, "wavenumbers_cm-1": "48 77 116 192 221 437 1561 3345 3702", "to_the_nearest_spectators_Å": ["O1–H(l) 2.55", "O1–H(l) 2.60", "O1–H(l) 2.67"], "structure_Å": "O1 0.00 0.00 3.06; H2 -0.07 0.08 2.07; H3 -0.29 0.87 3.37; H(l) -1.96 -1.52 2.46; H(l) 0.94 -2.31 2.34; H(l) 2.38 1.03 2.41"}, "notes": ["Some of the clean face's values are from a cell of another width.", "H2O* is bound differently on the clean face (O to 1 Ir), so the two faces' values are of unlike states."], "run_times": ["a search for a fragment's layers with the learned potential PET-MAD (262 atoms): 4,219 s on 16 vCPUs (AMD EPYC).", "anneals by molecular dynamics, and relaxations with a learned potential, and not DFT (198 atoms): 129 s on one shared H100.", "relaxations with a learned potential, and not DFT, 2 runs (198 to 201 atoms): 1 to 2 s each on one shared H100.", "rev-vdW-DF2 relaxation of a slab in our DFT code, 8 runs (198 to 201 atoms): 288 to 1,182 s each on 16 vCPUs (AMD EPYC).", "a run of our DFT code that needed more memory, 2 runs (198 atoms): 354 to 375 s each on 16 vCPUs (AMD EPYC).", "rev-vdW-DF2 single point on a slab in our DFT code, with a search for lower electronic states, 3 runs (198 to 201 atoms): 757 to 1,034 s each on 32 vCPUs (AMD EPYC, Intel Xeon).", "a search for a fragment's poses with the learned potential PET-MAD (153 atoms): 241 s on 16 vCPUs (AMD EPYC).", "a search for a fragment's poses among spectators with the learned potential PET-MAD (201 atoms): 817 s on 16 vCPUs (AMD EPYC).", "r²SCAN+rVV10 single point on a slab in our DFT code, with a search for lower electronic states (198 atoms): 1,107 s on 16 vCPUs (AMD EPYC).", "optB88-vdW single point on a slab in our DFT code, with a search for lower electronic states (198 atoms): 340 s on 16 vCPUs (AMD EPYC).", "RPBE single point on a slab in our DFT code, with a search for lower electronic states (198 atoms): 311 s on 16 vCPUs (AMD EPYC).", "rev-vdW-DF2 single point on a slab in our DFT code, with a search for lower electronic states (198 atoms): 130 s on 16 vCPUs (AMD EPYC).", "rev-vdW-DF2 force constants of an adsorbate by finite differences in our DFT code (201 atoms): 1,295 s on 16 vCPUs (Intel Xeon).", "r²SCAN+rVV10 single point on a slab in our DFT code, with a search for lower electronic states (201 atoms): 543 s on 32 vCPUs (Intel Xeon).", "optB88-vdW single point on a slab in our DFT code, with a search for lower electronic states (201 atoms): 180 s on 32 vCPUs (AMD EPYC).", "RPBE single point on a slab in our DFT code, with a search for lower electronic states (201 atoms): 121 s on 32 vCPUs (AMD EPYC)."]}